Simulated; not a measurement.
{"formula": "Y2Pt9Bi", "space_group": "P4/mmm", "property": "Bader charges", "method": {"name": "r²SCAN, with Bader's analysis of the density", "program": "our DFT code", "known_error": "In our tests on over 100 crystals, our DFT code's and VASP's mean charges of an element differed by 0.01 e in the median, and by about 0.3 e at most, in perchlorates, where our DFT code's match a calculation with all the electrons."}, "notes": ["Sites are numbered by element in the order of the structure's list, and are given only where an element's atoms differ by 0.05 e or more.", "A Bader charge is not an oxidation state: in a salt it's usually smaller, and in an alloy it also counts how the atoms share the space.", "Our own script averages the atoms' charges, and gives any maximum of the density on a bond between two like atoms of a non-metal or metalloid to those atoms.", "Electrons between the atoms, as in an electride, count as an atom's unless the density has a maximum there.", "The values leave out spin–orbit coupling."], "structure": {"cell": {"a": 4.096, "c": 12.385}, "sites": [["Y", "2g", 0, 0, 0.3368], ["Pt", "1c", 0.5, 0.5, 0], ["Pt", "2e", 0, 0.5, 0.5], ["Pt", "2h", 0.5, 0.5, 0.3322], ["Pt", "4i", 0, 0.5, 0.1688], ["Bi", "1a", 0, 0, 0]], "relaxed_in": "r²SCAN", "starting_structure": "a calculated one from the Alexandria database"}, "values": {"mean_charges_e": {"Y": 1.81, "Pt": -0.52, "Bi": 1.06}, "charges_of_unlike_sites_e": {"Pt1": -0.41, "Pt2": -0.62, "Pt3": -0.58, "Pt4": -0.47}, "mean_basin_volumes_Å3": {"Y": 12.1, "Pt": 18.6, "Bi": 16.6}}, "ground_state": {"method": "r²SCAN", "program": "our DFT code", "energy_above_hull_meV_per_atom": 54, "magnetic_order": "none"}, "run_times": {"this_property": ["Our DFT code, r²SCAN single point with Bader charges (12 atoms, 432 k-points): 30 s on 4 vCPUs (AMD EPYC)."]}}